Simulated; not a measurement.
{"title": "H* + H* → H₂(g), at the two atoms of one dimer (Si–H and Si–H) on H-covered Si(001)-2×1, with one Ge atom just under the site", "sort": "recombinative desorption", "process": "epitaxy on Si from the vapour, or its doping, pretreatment or contamination", "equation": "H* + H* → H₂(g)", "surface": "H-covered Si(001)-2×1, with one Ge atom just under the site: rows of dimers, eight to a cell. Each dangling bond bears H. The site is the two atoms of one dimer (Si and Si), which each bear H. In the equation, * marks a group on the surface.", "series": [{"series": "recombinative desorption, as a guest atom changes (reaction: H* + H* → H₂(g); crystal: Si; face: (001)-2×1; cover of the other sites: H; at the two atoms of one dimer (Si–H and Si–H))", "what_changes": "a guest atom", "here": "with one Ge atom just under the site"}, {"series": "recombinative desorption, as the cover of the other sites changes (reaction: H* + H* → H₂(g); crystal: Si; face: (001)-2×1; a guest atom: with one Ge atom just under the site; at the two atoms of one dimer (Si–H and Si–H))", "what_changes": "the cover of the other sites", "here": "H"}, {"series": "recombinative desorption, as the reaction changes (crystal: Si; face: (001)-2×1; cover of the other sites: H; site: the two atoms of one dimer; a guest atom: with one Ge atom just under the site)", "what_changes": "the reaction", "here": "H* + H* → H₂(g), at the two atoms of one dimer (Si–H and Si–H)"}, {"series": "recombinative desorption, as the site changes (reaction: H* + H* → H₂(g); crystal: Si; face: (001)-2×1; cover of the other sites: H; a guest atom: with one Ge atom just under the site)", "what_changes": "the site", "here": "at the two atoms of one dimer (Si–H and Si–H)"}], "method": {"slab": "The slab has 7 atomic layers, and was built at the bulk's r²SCAN+rVV10 lattice constants. Its lowest two layers are held, as is the underside's ending of H. The top's reconstruction and cover were chosen, and weren't tested against others. For this record DFT relaxed all but the 64 held atoms of the slab's 160 (GeSi₁₁₁H₄₈), in a periodic cell of 15.37 by 15.37 Å at 90° (2.36 nm²) that is 22.5 Å high.", "dft": "Plane-wave PAW DFT in our DFT code, with a cutoff of 510 eV (around which the plane waves fade out), the single k-point (0.25, 0.25), Gaussian smearing of 0.02 eV and a dipole correction. Each gas is one molecule in a box, at the same cutoff. Structures were converged on r²SCAN+rVV10's own forces, to 0.03 eV/Å unless a doubt says otherwise, by our optimiser, in which a learned potential only chooses the next point. Each energy is then a single point with a search for lower electronic states, magnetic ones included. The values in HSE06-D3(BJ), rev-vdW-DF2, RPBE and ωB97M-V are such single points on r²SCAN+rVV10's structures, and not those methods' own minima or saddles. RPBE has no dispersion term, so can put a state that dispersion binds, as it does a large adsorbed molecule, far too high.", "search": "Paths were searched with the potential PET-MAD (PET-MAD-S 1.6, learned from r²SCAN without spin), with D3(BJ) added. From 3 choices of reacting atoms it relaxed 95 poses with the bonds half made, tried to climb from 3 of them to saddles, and drove the bonds from 10 other starts, and found 13 paths, repeats included. 2 of the lowest paths were then tried in DFT. The record gives one that runs downhill from the gas if there is one, and otherwise the lowest, preferring those without side reactions. Each saddle has a negative curvature in DFT, and was followed down on both sides. A lower path, or another reaction altogether, may exist.", "clusters": "A value “on a cluster” is the slab's in ωB97M-V, plus the named method's less ωB97M-V's on H14GeSi8, which is cut from each structure around the reacting atoms, with H on its 12 cut bonds. A gas is its own cluster. Those runs are our DFT code's, all-electron and scalar-relativistic, with the functionals in x2c-TZVPPall with added diffuse functions, and with no counterpoise correction. CCSD(T) is on restricted Hartree–Fock orbitals, with a frozen core and frozen natural orbitals, in x2c-TZVPPall, and MP2 adds the step to x2c-QZVPPall with diffuse functions, without extrapolating. Whatever the cluster leaves out, such as most of a molecule's binding by dispersion, stays the hybrid's. As a test of the cut, the change from r²SCAN+rVV10 to ωB97M-V in the barrier differs by 0.03 eV between cluster and slab, or 1% of that value.", "zero_point_terms": "They are harmonic, from the vibrations of 8 atoms at and around the reacting bonds, with all the others held. Each is for r²SCAN+rVV10's own states, and needn't suit a method whose value is between others."}, "known_errors": ["This sort of step missed our check against measurements. Against 6 measured barriers to the desorption of H₂ from Si, Ge and diamond, and of HCl and HBr from Ge, with zero-point terms added and the lowest of our mechanisms for each, r²SCAN+rVV10 was off by 0.33 eV on average (15% of their mean size), and too high in 4. On the same structures the error was 0.34 eV (15%) in HSE06-D3(BJ), 0.43 eV (19%) in rev-vdW-DF2, 0.49 eV (21%) in RPBE. Of 8 differences over 0.3 eV between those cases, r²SCAN+rVV10 had the right sign in 8, and was off by 0.63 eV (39%) on average. Most of the references rest on desorption peaks with an assumed prefactor, and are uncertain by about 15%. The largest misses, on diamond, are each for one mechanism. ", "In 94 random steps of this kind, a second search with two to four times the tries found a path more than 0.1 eV lower, or one with no barrier, in 6, where barriers averaged 1.0 eV. Six slower ones hadn't ended, and neither search can find a mechanism that wasn't among its routes.", "On our structures, mostly of non-metals, VASP's single points repeated 133 of r²SCAN+rVV10's barriers to 0.008 eV on average (1% of their mean size), and 159 reaction energies to 0.012 eV (1%). A finer k-mesh moved such values by under 0.01 eV on average (under 1%), and by 0.17 eV at most.", "Energies are electronic ones, extrapolated to no smearing, with no zero-point, thermal or entropy terms and no spin–orbit coupling. They hold for this slab and coverage, and the slab's size wasn't varied for this case."], "reacting_bonds": {"site_and_mechanism": "the two groups join and leave", "bonds_to_form": ["H159–H160"], "bonds_to_break": ["Si11–H159", "Si12–H160"], "pairs_that_the_search_drew_together": ["Si11–H160"]}, "outcome": "One saddle was found on the path.", "values": [{"quantity": "barrier", "definition": "The energy of the saddle less that of the surface before the step.", "eV": {"r²SCAN+rVV10": 2.68, "CCSD(T) on a cluster": 2.93, "HSE06-D3(BJ)": 2.64, "rev-vdW-DF2": 2.51, "RPBE": 2.53, "ωB97M-V": 2.92}, "agreement": "The slab's 4 methods with dispersion span 0.41 eV, or 15% of r²SCAN+rVV10's value.", "zero_point_term_to_add_eV": {"r²SCAN+rVV10": -0.1}}, {"quantity": "reverse barrier", "definition": "The energy of the saddle less that of the path's end.", "eV": {"r²SCAN+rVV10": 0.51, "CCSD(T) on a cluster": 0.72, "HSE06-D3(BJ)": 0.54, "rev-vdW-DF2": 0.62, "RPBE": 0.69, "ωB97M-V": 0.64}, "agreement": "The slab's 4 methods with dispersion span 0.13 eV, or 25% of r²SCAN+rVV10's value.", "zero_point_term_to_add_eV": {"r²SCAN+rVV10": 0.02}}, {"quantity": "reaction energy", "definition": "The energy of the products apart less that of the surface before the step. It's negative where the step releases energy. The surface after is the lowest of 3 relaxed forms.", "eV": {"r²SCAN+rVV10": 2.21, "CCSD(T) on a cluster": 2.26, "HSE06-D3(BJ)": 2.18, "rev-vdW-DF2": 1.94, "RPBE": 1.83, "ωB97M-V": 2.37}, "agreement": "The slab's 4 methods with dispersion agree on the sign, and span 0.43 eV, or 19% of r²SCAN+rVV10's value. RPBE, without dispersion, has the same sign as r²SCAN+rVV10.", "zero_point_term_to_add_eV": {"r²SCAN+rVV10": -0.16}}, {"quantity": "reaction energy before anything leaves", "definition": "The energy of the path's end less that of the surface before the step.", "eV": {"r²SCAN+rVV10": 2.17, "CCSD(T) on a cluster": 2.21, "HSE06-D3(BJ)": 2.1, "rev-vdW-DF2": 1.89, "RPBE": 1.84, "ωB97M-V": 2.29}, "agreement": "The slab's 4 methods with dispersion agree on the sign, and span 0.40 eV, or 18% of r²SCAN+rVV10's value. RPBE, without dispersion, has the same sign as r²SCAN+rVV10.", "zero_point_term_to_add_eV": {"r²SCAN+rVV10": -0.11}}, {"quantity": "desorption energy of what leaves", "definition": "The energy of the products apart less that of the path's end. It includes the surface's relaxation afterwards, and no barrier to it was searched for.", "eV": {"r²SCAN+rVV10": 0.04, "CCSD(T) on a cluster": 0.05, "HSE06-D3(BJ)": 0.08, "rev-vdW-DF2": 0.06, "RPBE": -0.02, "ωB97M-V": 0.08}, "agreement": "The slab's 4 methods with dispersion agree on the sign, and span 0.04 eV.", "zero_point_term_to_add_eV": {"r²SCAN+rVV10": -0.04}}], "rate_constants": {"about": "log₁₀ of rates in s⁻¹ over one saddle at one site, by harmonic transition-state theory. Each takes its method's energies, and r²SCAN+rVV10's quantum vibrations of the atoms that the zero-point terms cover, with those under 50 cm⁻¹ raised to that. The spread is that of the methods with dispersion. It isn't the whole error, since tunnelling, other paths, anharmonic motion and the other atoms' entropy are left out. None is given where a barrier is too low for the theory, or from a molecule that the method binds by under 3kT. They haven't been checked against measurements, and aren't rates of growth or etching.", "tables": [{"of": "From the surface before the step over the saddle.", "rates": [{"celsius": 400, "log10_per_second": {"r²SCAN+rVV10": -6.2, "CCSD(T) on a cluster": -8.0, "HSE06-D3(BJ)": -5.9, "rev-vdW-DF2": -4.9, "RPBE": -5.0, "ωB97M-V": -8.0}, "spread_in_decades": 3.1}, {"celsius": 600, "log10_per_second": {"r²SCAN+rVV10": -1.7, "CCSD(T) on a cluster": -3.1, "HSE06-D3(BJ)": -1.4, "rev-vdW-DF2": -0.7, "RPBE": -0.8, "ωB97M-V": -3.0}, "spread_in_decades": 2.4}, {"celsius": 800, "log10_per_second": {"r²SCAN+rVV10": 1.2, "CCSD(T) on a cluster": 0.0, "HSE06-D3(BJ)": 1.3, "rev-vdW-DF2": 2.0, "RPBE": 1.9, "ωB97M-V": 0.0}, "spread_in_decades": 2.0}, {"celsius": 1000, "log10_per_second": {"r²SCAN+rVV10": 3.1, "CCSD(T) on a cluster": 2.1, "HSE06-D3(BJ)": 3.3, "rev-vdW-DF2": 3.8, "RPBE": 3.7, "ωB97M-V": 2.2}, "spread_in_decades": 1.7}]}]}, "notes": ["HSE06-D3(BJ)'s values are less sure, since the program warned of the path's end (dispersion reference change)."], "states": {"about": "All of these are r²SCAN+rVV10's, unless a key names another method. An atom's number is its place in the cell, and a bonded neighbour is any atom within about 1.3 times the sum of the covalent radii, which at a saddle can be a mere contact. Energies count from the surface before the step, with any arriving gas far away. An imaginary wavenumber is from DFT's curvature along a direction that the optimiser's model gave, so its size is a lower limit. Stiff vibrations are the harmonic ones above 1300 cm⁻¹, of the atoms around the reacting bonds alone. Bader's charges are left out where their basins were doubtful, and on a slab with covalent bonds between like atoms, where their signs can mislead. Löwdin's are on another scale, and are too positive by the electrons that their orbitals miss, as their mean shows. A slab's gap and edges are those of the whole thin slab at its k-points, surface states and underside included, so they aren't the material's own. Those points omit Γ, so they can overstate even the slab's gap, and serve only to compare states. Where a molecule has no bound empty level, its LUMO is a state of its box. The dipole is the whole cell's, and is positive where its positive end is on top.", "in_order": [{"state": "the surface before the step", "is": "a minimum", "energy_eV": 0.0, "lengths_Å": {"H159–H160": 3.48, "Si11–H159": 1.49, "Si12–H160": 1.49, "Si11–H160": 3.25}, "stiff_vibrations_per_cm": [2155, 2162], "bonded_neighbours_Å": {"Si11": "H159 1.49, Si27 2.35, Si12 2.41, Ge23 2.39", "Si12": "H160 1.49, Si28 2.35, Si24 2.36, Si11 2.41", "H159": "Si11 1.49", "H160": "Si12 1.49"}, "loewdin_charges_e": {"Si11": 0.18, "Si12": 0.15, "H159": -0.04, "H160": -0.04, "mean of all atoms": 0.04}, "gap_eV": {"r²SCAN+rVV10": 1.98, "HSE06-D3(BJ)": 2.44}, "band_edges_from_the_vacuum_eV": {"r²SCAN+rVV10": {"highest_filled": -5.37, "lowest_empty": -3.39}, "HSE06-D3(BJ)": {"highest_filled": -5.62, "lowest_empty": -3.18}}, "dipole_e_Å": 0.21}, {"state": "the path's start", "is": "a minimum", "energy_eV": 0.0, "lengths_Å": {"H159–H160": 3.48, "Si11–H159": 1.49, "Si12–H160": 1.49, "Si11–H160": 3.25}}, {"state": "the saddle", "is": "a saddle", "energy_eV": 2.68, "lengths_Å": {"H159–H160": 0.96, "Si11–H159": 1.69, "Si12–H160": 2.12, "Si11–H160": 1.73}, "angles_deg": {"Si11–H159–H160": 76, "Si12–H160–H159": 148}, "imaginary_wavenumber_per_cm": 843, "stiff_vibrations_per_cm": [1450, 1879], "bonded_neighbours_Å": {"Si11": "H159 1.69, H160 1.73, Si27 2.34, Si12 2.41, Ge23 2.38", "Si12": "Si28 2.38, Si24 2.39, Si11 2.41", "H159": "H160 0.96, Si11 1.69", "H160": "H159 0.96, Si11 1.73"}, "loewdin_charges_e": {"Si11": 0.28, "Si12": -0.22, "H159": 0.05, "H160": 0.15, "mean of all atoms": 0.04}, "gap_eV": {"r²SCAN+rVV10": 1.68, "HSE06-D3(BJ)": 2.08}, "dipole_e_Å": 0.24}, {"state": "the path's end", "is": "a minimum", "energy_eV": 2.17, "lengths_Å": {"H159–H160": 0.74, "Si11–H159": 3.23, "Si12–H160": 4.06, "Si11–H160": 3.11}, "stiff_vibrations_per_cm": [4385], "bonded_neighbours_Å": {"Si11": "Si12 2.31, Si27 2.33, Ge23 2.37", "Si12": "Si11 2.31, Si28 2.38, Si24 2.38", "H159": "H160 0.74", "H160": "H159 0.74"}, "loewdin_charges_e": {"Si11": 0.26, "Si12": -0.15, "H159": 0.04, "H160": 0.04, "mean of all atoms": 0.04}, "gap_eV": {"r²SCAN+rVV10": 1.28, "HSE06-D3(BJ)": 1.68}, "dipole_e_Å": 0.16}, {"state": "the surface after the step", "is": "a minimum", "bonded_neighbours_Å": {"Si11": "Si12 2.30, Si27 2.33, Ge23 2.36", "Si12": "Si11 2.30, Si28 2.38, Si24 2.38"}, "loewdin_charges_e": {"Si11": 0.25, "Si12": -0.15, "mean of all atoms": 0.04}, "gap_eV": {"r²SCAN+rVV10": 1.23, "HSE06-D3(BJ)": 1.62}, "band_edges_from_the_vacuum_eV": {"r²SCAN+rVV10": {"highest_filled": -5.15, "lowest_empty": -3.92}, "HSE06-D3(BJ)": {"highest_filled": -5.34, "lowest_empty": -3.72}}, "dipole_e_Å": 0.14}, {"state": "the leaving gas", "is": "a molecule of H₂", "lengths_Å": {"H159–H160": 0.74}, "stiff_vibrations_per_cm": [4428], "bonded_neighbours_Å": {"H159": "H160 0.74", "H160": "H159 0.74"}, "loewdin_charges_e": {"H159": 0.04, "H160": 0.04, "mean of all atoms": 0.04}, "homo_lumo_gap_eV": {"r²SCAN+rVV10": 10.91, "HSE06-D3(BJ)": 11.49}}]}, "structures": {"about": "Positions in Å of the reacting groups and the atoms that hold them, with the vacuum along +z. The slab is periodic in its plane, so two bonded atoms may be printed a cell apart. The minima and saddles are r²SCAN+rVV10's.", "the path's start": "Si11 8.42 7.72 15.02; Si12 10.83 7.69 14.99; Ge23 7.78 5.76 13.80; Si24 11.42 5.77 13.77; Si27 7.80 9.62 13.77; Si28 11.43 9.61 13.77; H159 7.90 7.73 16.41; H160 11.37 7.69 16.38", "the saddle": "Si11 8.62 7.71 14.68; Si12 10.98 7.69 15.21; Ge23 7.77 5.69 13.76; Si24 11.42 5.82 13.80; Si27 7.80 9.69 13.74; Si28 11.42 9.56 13.80; H159 8.21 7.73 16.32; H160 9.17 7.73 16.32", "the path's end": "Si11 8.78 7.71 14.56; Si12 10.99 7.69 15.22; Ge23 7.77 5.72 13.80; Si24 11.42 5.82 13.81; Si27 7.80 9.66 13.76; Si28 11.42 9.56 13.80; H159 6.89 7.84 17.17; H160 7.59 7.86 17.43"}, "run_times": ["relaxations with the learned potential PET-MAD and D3(BJ) (160 atoms): 23 s on 8 vCPUs (AMD EPYC).", "search for the step's paths with the learned potential PET-MAD and D3(BJ) (160 atoms): 603 s on 16 vCPUs (Intel Xeon).", "r²SCAN+rVV10 relaxation in our DFT code, with the learned potential PET-MAD choosing the steps, 4 runs (158 to 160 atoms): 44 to 63 s each on 16 vCPUs (AMD EPYC).", "r²SCAN+rVV10 single point in our DFT code, with a search for lower electronic states, 8 runs (158 to 160 atoms): 75 to 283 s each on 16 vCPUs (AMD EPYC).", "r²SCAN+rVV10 search for saddles and their ends in our DFT code, with the learned potential PET-MAD choosing the steps (160 atoms): 1,030 s on 16 vCPUs (AMD EPYC).", "r²SCAN+rVV10 relaxation of a molecule in our DFT code, with the learned potential PET-MAD choosing the steps (2 atoms): 18 s on 8 vCPUs (AMD EPYC).", "r²SCAN+rVV10 single point of a molecule in our DFT code, with a search for lower electronic states (2 atoms): 26 s on 8 vCPUs (AMD EPYC).", "rev-vdW-DF2 single point of a molecule in our DFT code, with a search for lower electronic states (2 atoms): 8 s on 8 vCPUs (AMD EPYC).", "RPBE single point of a molecule in our DFT code, with a search for lower electronic states (2 atoms): 5 s on 8 vCPUs (AMD EPYC).", "HSE06-D3(BJ) single point of a molecule in our DFT code, with a search for lower electronic states (2 atoms): 15 s on 8 vCPUs (AMD EPYC).", "ωB97M-V single point of a molecule in our DFT code, with a search for lower electronic states (2 atoms): 41 s on 8 vCPUs (AMD EPYC).", "rev-vdW-DF2 single point in our DFT code, with a search for lower electronic states (160 atoms): 66 s on 16 vCPUs (AMD EPYC).", "RPBE single point in our DFT code, with a search for lower electronic states (160 atoms): 45 s on 16 vCPUs (AMD EPYC).", "HSE06-D3(BJ) single point in our DFT code, with a search for lower electronic states (160 atoms): 19 s on one H200.", "ωB97M-V single point in our DFT code, with a search for lower electronic states (160 atoms): 56 s on one H200.", "rev-vdW-DF2 single points on 3 structures in our DFT code, with a search for lower electronic states (160 atoms): 162 s on 16 vCPUs (AMD EPYC).", "RPBE single points on 3 structures in our DFT code, with a search for lower electronic states (160 atoms): 155 s on 16 vCPUs (AMD EPYC).", "HSE06-D3(BJ) single points on 3 structures in our DFT code, with a search for lower electronic states (160 atoms): 66 s on one H200.", "ωB97M-V single points on 3 structures in our DFT code, with a search for lower electronic states (160 atoms): 160 s on one H200.", "r²SCAN+rVV10 force constants by finite differences in our DFT code, 4 runs (158 to 160 atoms): 290 to 702 s each on 16 vCPUs (AMD EPYC, Intel Xeon).", "r²SCAN+rVV10 force constants by finite differences in our DFT code (2 atoms): 18 s on 8 vCPUs (AMD EPYC).", "single points of a molecule or a capped cluster in HSE06-D3(BJ), ωB97M-V, r²SCAN+rVV10, in a triple-zeta basis, in our DFT code, 5 runs (2 to 23 atoms): 4 to 36 s each on 8 vCPUs (AMD EPYC).", "CCSD(T) of a molecule or a capped cluster in a triple-zeta basis, with MP2 in a quadruple-zeta one, in our DFT code, 4 runs (21 to 23 atoms): 65 to 89 s each on 32 vCPUs (AMD EPYC).", "CCSD(T) of a molecule or a capped cluster in a triple-zeta basis, with MP2 in a quadruple-zeta one, in our DFT code (2 atoms): 4 s on 8 vCPUs (AMD EPYC)."]}